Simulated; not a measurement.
{"formula": "K3VO3Se", "space_group": "P2_1/m", "property": "spin–orbit splittings at the band edges", "method": {"name": "r²SCAN with spin–orbit coupling", "program": "dft", "known_error": "In our tests on 11 semiconductors with no atom heavier than tellurium, r²SCAN's split-off energies were typically 5% under the measured ones (in Carrier and Wei, arXiv:cond-mat/0403409), while its gaps are usually too narrow, and its spin splittings have had only one test against measurement (Sakano et al., arXiv:1205.3005)."}, "notes": ["The bands, and so the gap, were made self-consistent with spin–orbit coupling, with no atom moved.", "The crystal has an inversion, which with time reversal keeps every level twofold, so no band's spins are split.", "Coordinates of k are in the reciprocal axes of the conventional cell.", "The remaining notes are on the crystal's structure and ground state.", "In a chromate or an alkali metal's vanadate, the gap in r²SCAN can be too wide, as four were by 15 to 23% in our tests."], "structure": {"cell": {"a": 6.875, "b": 5.905, "c": 8.976, "beta": 105}, "sites": [["K", "2e", 0.1852, 0.25, 0.0313], ["K", "2e", 0.2792, 0.25, 0.4813], ["K", "2e", 0.7385, 0.25, 0.2315], ["V", "2e", 0.8056, 0.25, 0.7104], ["O", "2e", 0.6964, 0.25, 0.5187], ["O", "4f", 0.0531, 0.5163, 0.2359], ["Se", "2e", 0.549, 0.25, 0.844]], "relaxed_in": "r²SCAN", "starting_structure": "a calculated one from the Open Quantum Materials Database"}, "values": {"r²SCAN_gap_without_the_coupling_eV": 3.09, "r²SCAN_gap_with_the_coupling_eV": 3.07, "valence_top_at": "zone-boundary point k = (0, 0, 0.5)", "conduction_bottom_at": "Γ", "valence_spin_splitting_meV": 0, "valence_spin_splitting_coefficient_α_eV_Å": 0, "conduction_spin_splitting_meV": 0, "conduction_spin_splitting_coefficient_α_eV_Å": 0}, "ground_state": {"method": "r²SCAN", "program": "dft", "energy_above_hull_meV_per_atom": 0, "magnetic_order": "none"}, "notes_on_the_results": {"notes": ["Without the coupling, neither edge is a threefold level that lies clear of the other bands, so no split-off energy is given."]}, "run_times": {"this_property": ["r²SCAN+SOC single point with band energies (16 atoms, 36 k-points, with a search for the band edges over many further k-points): 30 s on 16 vCPUs (Intel Xeon)."]}}